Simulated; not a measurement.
{"material": "WN on Si(110)", "family": "metallic compounds on silicon and germanium", "design": {"semiconductor": "Si", "face": "(110)", "contact": "WN"}, "name": "WN on Si(110)", "semiconductor": "Si", "semiconductor_face": "(110)", "contact": "WN", "contact_structure": "WC type", "contact_space_group": "P-6m2", "spin": "none, so any magnetic order is left out", "terminating_element": null, "segregated_element": null, "method": "Periodic cells of alternating semiconductor and contact, each with two interfaces and its own orientation of the contact, which takes the strain. The learned potential PET-MAD chose each cell's endings and arrangement. Our DFT code then relaxed all but the semiconductor's middle in r²SCAN (PAW, 480 eV). A barrier joins r²SCAN's Fermi level to the bulk's HSE06 band edges through the electrostatic potential in that middle, with spin–orbit coupling in the valence edge. It and the interface energy are means of the cell's two interfaces. The interface energy is against the bulk semiconductor and the strained contact, whose strain energy is the learned potential's, at the chemical potentials given, which are in the middle of any range that is left free, and against the pure element for any added atoms. That with no reservoir has each cell at the potentials that favour it least, of those that the two crystals allow. A relaxation has settled once its forces are under 0.12 eV/Å and the next step promises under 0.03 eV, or once they are under 0.35 eV/Å and two steps have gained under 0.03 eV.", "check_against_measurements": {"summary": "This method failed its comparison with measurements on such contacts. Against published barriers of 12 compound contacts on Si and Ge, half of them sputtered nitrides and most with one reading, it was 0.30 eV off (root mean square). The difference between two contacts was 0.36 eV off, which is worse than the 0.26 eV of predicting none, and had the right sign in only 7 of 18 pairs that differ by 0.2 eV or more. Three of the nitrides, including the worst miss, had an amorphous layer at the interface, which the calculation lacks, but it fails without them too. SiGe and interface energies are unchecked. So these values are this method's, and aren't known to be a real contact's.", "properties": {}}, "notes": ["every interface is clean and at 0 K; the search lets the outer 3 to 4 Å of each crystal mix, which for a reactive metal can take up most or all of the contact, as that may be only 11 Å thick", "the search is short and can miss the lowest arrangement, and the barriers have no image lowering or band bending", "the k-mesh is shifted to leave out the zone's centre, so states at a band's very edge aren't sampled; a negative barrier means that the Fermi level lies in the band, and its size is rough", "VASP supplied the band edges' small steps from the k-mesh to the true extrema, and the spin–orbit shift"], "caution": "Some of these results are doubtful; see the notes after them.", "electron_barrier_eV": 0.35, "hole_barrier_eV": 0.77, "hse06_band_gap_eV": 1.12, "interface_energy_J_per_m2": -1.43, "interface_energy_with_no_reservoir_J_per_m2": -1.16, "values_are": "means over the cells", "cells_without_a_result": 0, "barrier_standard_error_eV": 0.1, "barrier_standard_error_is": "from the 0.14 eV by which such a contact's cells usually scatter", "chemical_potentials_against_the_elements_eV": {"Si": 0.0, "W": -0.16, "N": -0.16}, "cells": [{"contact_face": "(0001)", "contact_strains_percent": [3.9, -4.6], "area_angstrom2": 83.7, "formula": "N64Si112W48", "electron_barrier_eV": 0.35, "hole_barrier_eV": 0.76, "interface_energy_J_per_m2": -1.6, "rough_electron_barriers_at_the_semiconductors_upper_and_lower_faces_from_the_field_in_its_middle_eV": [0.25, 0.46], "k_mesh": [6, 2, 1], "largest_force_eV_per_angstrom": 0.332, "relaxation_settled": false, "thickest_mixed_layer_angstrom": 1.1, "contact_atoms": 112, "contact_atoms_over_3.6_angstrom_from_the_semiconductors": 61, "structure_from_the_learned_potential": {"lattice_angstrom": [[0.0, 5.44, 0.0], [-15.386, 0.0, 0.0], [-0.405, -2.421, 39.592]], "species": ["N", "N", "N", "N", "N", "N", "N", "N", "N", "N", "N", "N", "W", "W", "W", "W", "W", "W", "W", "W", "W", "W", "W", "W", "N", "N", "N", "N", "N", "N", "N", "N", "N", "N", "N", "N", "Si", "Si", "Si", "Si", "Si", "Si", "Si", "Si", "N", "N", "Si", "Si", "Si", "Si", "Si", "Si", "Si", "Si", "Si", "Si", "Si", "Si", "Si", "Si", "Si", "Si", "Si", "Si", "Si", "Si", "Si", "Si", "Si", "Si", "Si", "Si", "Si", "Si", "Si", "Si", "Si", "Si", "Si", "Si", "Si", "Si", "Si", "Si", "Si", "Si", "Si", "Si", "Si", "Si", "Si", "Si", "Si", "Si", "Si", "Si", "Si", "Si", "Si", "Si", "Si", "Si", "Si", "Si", "Si", "Si", "Si", "Si", "Si", "Si", "Si", "Si", "Si", "Si", "Si", "Si", "Si", "Si", "Si", "Si", "Si", "Si", "Si", "Si", "Si", "Si", "Si", "Si", "Si", "Si", "Si", "Si", "Si", "Si", "Si", "Si", "Si", "Si", "Si", "Si", "Si", "Si", "N", "N", "Si", "Si", "Si", "Si", "Si", "Si", "Si", "Si", "N", "N", "N", "N", "N", "N", "N", "N", "N", "N", "N", "N", "W", "W", "W", "W", "W", "W", "W", "W", "W", "W", "W", "W", "N", "N", "N", "N", "N", "N", "N", "N", "N", "N", "N", "N", "W", "W", "W", "W", "W", "W", "W", "W", "W", "W", "W", "W", "N", "N", "N", "N", "N", "N", "N", "N", "N", "N", "N", "N", "W", "W", "W", "W", "W", "W", "W", "W", "W", "W", "W", "W"], "cartesian_positions_angstrom": [[-3.831, 3.377, -17.965], [-3.827, 0.643, -17.945], [-8.962, 3.374, -17.882], [-6.419, 4.73, -17.905], [-6.418, 2.012, -17.888], [-1.253, 2.021, -17.851], [-11.522, 2.005, -17.809], [-1.24, 4.736, -17.842], [-14.092, 3.378, -17.804], [-8.958, 0.63, -17.828], [-11.535, 4.72, -17.787], [-14.089, 0.657, -17.766], [-4.683, 2.025, -16.531], [-9.774, 2.018, -16.438], [-2.123, 0.65, -16.456], [-4.724, 4.703, -16.49], [-2.164, 3.385, -16.429], [-7.248, 0.643, -16.432], [-12.39, 0.656, -16.357], [-9.814, 4.699, -16.361], [-7.273, 3.385, -16.409], [-12.419, 3.346, -16.328], [-14.949, 2.038, -16.331], [-14.937, 4.731, -16.323], [-3.83, 0.638, -15.307], [-3.839, 3.348, -15.303], [-8.929, 3.346, -15.214], [-6.371, 4.745, -15.239], [-14.064, 3.378, -15.124], [-6.304, 2.022, -15.2], [-1.301, 2.055, -15.149], [-11.548, 4.682, -15.108], [-11.406, 2.018, -15.102], [-1.294, 4.72, -15.118], [-14.082, 0.688, -15.028], [-8.97, 0.586, -14.964], [-10.377, 1.29, -13.891], [-3.88, 0.814, -13.585], [-6.045, 1.642, -13.479], [-1.779, 1.822, -13.452], [-11.752, 5.033, -13.378], [-1.527, 4.986, -13.371], [-13.847, 0.586, -13.246], [-8.042, 0.524, -13.238], [-3.22, 4.817, -12.882], [-9.247, 1.714, -12.706], [-15.206, 4.292, -11.8], [-13.584, 2.496, -11.731], [-5.837, 3.0, -11.597], [-7.795, 4.309, -11.516], [-11.567, 3.765, -11.488], [-3.696, 4.009, -11.441], [-9.498, 2.714, -11.336], [-1.703, 2.78, -11.34], [-5.77, 1.491, -9.698], [-11.564, 5.374, -9.68], [-13.481, 1.337, -9.666], [-15.34, 5.38, -9.668], [-3.859, 0.064, -9.625], [-1.855, 1.292, -9.57], [-7.667, 0.095, -9.543], [-9.63, 1.331, -9.482], [-13.446, 2.686, -7.72], [-3.836, 4.117, -7.704], [-11.558, 4.087, -7.697], [-15.362, 4.038, -7.731], [-5.75, 2.751, -7.704], [-7.677, 4.091, -7.681], [-1.917, 2.718, -7.693], [-9.63, 2.748, -7.634], [-13.464, 1.355, -5.776], [-9.616, 1.358, -5.748], [-5.759, 1.37, -5.784], [-1.914, 1.359, -5.769], [-11.546, 0.003, -5.77], [-7.685, 0.011, -5.762], [-3.839, 0.008, -5.764], [0.006, -0.016, -5.798], [-11.539, 4.08, -3.846], [-7.693, 4.08, -3.846], [-3.846, 4.08, -3.846], [0.0, 4.08, -3.846], [-9.616, 2.72, -3.846], [-5.77, 2.72, -3.846], [-1.923, 2.72, -3.846], [-13.462, 2.72, -3.846], [-9.616, 1.36, -1.923], [-5.77, 1.36, -1.923], [-1.923, 1.36, -1.923], [-13.462, 1.36, -1.923], [-7.693, 0.0, -1.923], [-3.846, 0.0, -1.923], [0.0, 0.0, -1.923], [-11.539, 0.0, -1.923], [-7.693, 4.08, 0.0], [-3.846, 4.08, 0.0], [0.0, 4.08, 0.0], [-11.539, 4.08, 0.0], [-5.77, 2.72, 0.0], [-1.923, 2.72, 0.0], [-13.462, 2.72, 0.0], [-9.616, 2.72, 0.0], [-5.77, 1.36, 1.923], [-1.923, 1.36, 1.923], [-13.462, 1.36, 1.923], [-9.616, 1.36, 1.923], [-3.846, 0.0, 1.923], [0.0, 0.0, 1.923], [-11.539, 0.0, 1.923], [-7.693, 0.0, 1.923], [-3.846, 4.08, 3.846], [0.0, 4.08, 3.846], [-11.539, 4.08, 3.846], [-7.693, 4.08, 3.846], [-1.923, 2.72, 3.846], [-13.462, 2.72, 3.846], [-9.616, 2.72, 3.846], [-5.77, 2.72, 3.846], [-1.931, 1.379, 5.816], [-13.511, 1.316, 5.712], [-9.605, 1.355, 5.741], [-5.745, 1.374, 5.799], [-0.053, -0.027, 5.795], [-11.552, 0.031, 5.719], [-7.673, 0.011, 5.766], [-3.823, -0.022, 5.829], [-13.53, 2.726, 7.55], [-11.596, 4.041, 7.558], [-9.636, 2.767, 7.603], [-5.734, 2.787, 7.711], [-7.71, 4.118, 7.709], [-0.024, 4.069, 7.753], [-3.779, 4.069, 7.811], [-1.891, 2.599, 7.863], [-11.714, 0.0, 9.394], [-13.53, 1.453, 9.48], [-7.752, 0.235, 9.492], [-9.826, 1.471, 9.528], [-5.764, 1.347, 9.564], [-15.198, 5.269, 9.791], [-1.822, 1.087, 9.813], [-3.867, 5.344, 9.83], [-10.291, 2.569, 10.83], [-13.334, 2.52, 10.893], [-7.315, 4.515, 11.439], [-14.706, 3.512, 11.479], [-6.005, 2.633, 11.484], [-3.84, 3.636, 11.54], [-1.621, 2.624, 11.562], [-11.798, 2.071, 11.618], [-9.517, 3.878, 11.654], [-11.343, 5.284, 11.677], [-6.838, 5.02, 13.141], [-6.644, 2.305, 13.186], [-14.459, 3.694, 13.24], [-1.609, 2.3, 13.3], [-11.871, 2.343, 13.335], [-11.918, 5.016, 13.339], [-4.085, 3.744, 13.295], [-4.164, 0.981, 13.308], [-14.442, 0.964, 13.359], [-1.617, 5.024, 13.35], [-9.364, 3.635, 13.386], [-9.363, 0.93, 13.389], [-7.635, 0.956, 14.429], [-5.071, 5.073, 14.475], [-15.342, 5.054, 14.531], [-7.609, 3.651, 14.494], [-2.516, 0.94, 14.525], [-12.798, 3.678, 14.556], [-12.81, 0.955, 14.568], [-15.315, 2.304, 14.561], [-5.022, 2.322, 14.522], [-2.468, 3.697, 14.585], [-10.202, 2.279, 14.616], [-10.198, 5.034, 14.639], [-6.78, 5.044, 15.891], [-6.762, 2.304, 15.922], [-14.484, 3.68, 16.002], [-11.933, 2.311, 16.013], [-11.93, 5.033, 16.016], [-4.216, 3.699, 15.966], [-1.639, 2.308, 16.0], [-4.216, 0.956, 15.981], [-14.481, 0.953, 16.037], [-9.329, 3.662, 16.034], [-1.64, 5.045, 16.031], [-9.344, 0.947, 16.066], [-12.8, 0.954, 17.46], [-12.807, 3.671, 17.45], [-15.362, 2.324, 17.454], [-2.539, 0.963, 17.419], [-15.358, 5.028, 17.451], [-2.533, 3.673, 17.421], [-5.12, 2.325, 17.379], [-7.64, 0.951, 17.379], [-5.136, 5.037, 17.37], [-7.639, 3.674, 17.384], [-10.253, 2.313, 17.466], [-10.244, 5.026, 17.464], [-11.932, 5.025, 18.898], [-11.936, 2.312, 18.899], [-14.486, 0.954, 18.903], [-1.656, 5.033, 18.864], [-14.479, 3.673, 18.904], [-1.652, 2.318, 18.862], [-4.234, 0.954, 18.817], [-6.802, 5.028, 18.825], [-4.226, 3.677, 18.82], [-6.803, 2.314, 18.831], [-9.372, 0.949, 18.881], [-9.363, 3.667, 18.873], [-12.813, 0.95, 20.354], [-12.81, 3.665, 20.35], [-15.362, 2.323, 20.349], [-2.523, 0.959, 20.284], [-15.37, 5.028, 20.343], [-2.525, 3.672, 20.288], [-5.135, 2.318, 20.236], [-7.691, 0.946, 20.27], [-5.135, 5.027, 20.231], [-7.694, 3.673, 20.272], [-10.28, 2.316, 20.331], [-10.259, 5.016, 20.314]]}, "structure_relaxed_in_r2scan": {"lattice_angstrom": [[0.0, 5.44, 0.0], [-15.386, 0.0, 0.0], [-0.447, -2.403, 39.671]], "species": ["N", "N", "N", "N", "N", "N", "N", "N", "N", "N", "N", "N", "W", "W", "W", "W", "W", "W", "W", "W", "W", "W", "W", "W", "N", "N", "N", "N", "N", "N", "N", "N", "N", "N", "N", "N", "Si", "Si", "Si", "Si", "Si", "Si", "Si", "Si", "N", "N", "Si", "Si", "Si", "Si", "Si", "Si", "Si", "Si", "Si", "Si", "Si", "Si", "Si", "Si", "Si", "Si", "Si", "Si", "Si", "Si", "Si", "Si", "Si", "Si", "Si", "Si", "Si", "Si", "Si", "Si", "Si", "Si", "Si", "Si", "Si", "Si", "Si", "Si", "Si", "Si", "Si", "Si", "Si", "Si", "Si", "Si", "Si", "Si", "Si", "Si", "Si", "Si", "Si", "Si", "Si", "Si", "Si", "Si", "Si", "Si", "Si", "Si", "Si", "Si", "Si", "Si", "Si", "Si", "Si", "Si", "Si", "Si", "Si", "Si", "Si", "Si", "Si", "Si", "Si", "Si", "Si", "Si", "Si", "Si", "Si", "Si", "Si", "Si", "Si", "Si", "Si", "Si", "Si", "Si", "Si", "Si", "N", "N", "Si", "Si", "Si", "Si", "Si", "Si", "Si", "Si", "N", "N", "N", "N", "N", "N", "N", "N", "N", "N", "N", "N", "W", "W", "W", "W", "W", "W", "W", "W", "W", "W", "W", "W", "N", "N", "N", "N", "N", "N", "N", "N", "N", "N", "N", "N", "W", "W", "W", "W", "W", "W", "W", "W", "W", "W", "W", "W", "N", "N", "N", "N", "N", "N", "N", "N", "N", "N", "N", "N", "W", "W", "W", "W", "W", "W", "W", "W", "W", "W", "W", "W"], "cartesian_positions_angstrom": [[-3.778, 3.382, -18.032], [-3.763, 0.654, -18.022], [-8.895, 3.373, -17.786], [-6.381, 4.726, -17.991], [-6.377, 2.031, -17.955], [-1.152, 2.03, -17.737], [-11.469, 2.03, -17.697], [-1.135, 4.749, -17.729], [-13.966, 3.384, -17.774], [-8.983, 0.63, -17.722], [-11.481, 4.709, -17.668], [-14.003, 0.67, -17.688], [-4.635, 2.034, -16.603], [-9.726, 2.033, -16.352], [-2.075, 0.664, -16.464], [-4.67, 4.716, -16.582], [-2.107, 3.392, -16.431], [-7.181, 0.644, -16.525], [-12.342, 0.658, -16.335], [-9.772, 4.691, -16.291], [-7.204, 3.389, -16.45], [-12.345, 3.36, -16.268], [-14.876, 2.042, -16.323], [-14.864, 4.742, -16.318], [-3.818, 0.642, -15.364], [-3.816, 3.37, -15.388], [-8.81, 3.357, -15.189], [-6.297, 4.763, -15.329], [-14.012, 3.385, -15.12], [-6.256, 2.018, -15.257], [-1.283, 2.061, -15.129], [-11.501, 4.698, -15.04], [-11.371, 2.026, -15.043], [-1.27, 4.735, -15.118], [-14.049, 0.694, -15.005], [-8.981, 0.578, -14.875], [-10.407, 1.301, -13.8], [-3.844, 0.79, -13.629], [-6.018, 1.612, -13.534], [-1.76, 1.803, -13.429], [-11.786, 5.056, -13.309], [-1.492, 4.972, -13.362], [-13.884, 0.596, -13.207], [-8.042, 0.566, -13.248], [-3.207, 4.788, -12.916], [-9.226, 1.754, -12.691], [-15.282, 4.229, -11.748], [-13.591, 2.505, -11.714], [-5.841, 2.982, -11.639], [-7.784, 4.32, -11.537], [-11.584, 3.772, -11.444], [-3.706, 3.986, -11.466], [-9.496, 2.753, -11.311], [-1.73, 2.745, -11.281], [-5.775, 1.484, -9.713], [-11.575, 5.406, -9.677], [-13.509, 1.336, -9.658], [-15.356, 5.364, -9.655], [-3.889, 0.016, -9.638], [-1.895, 1.24, -9.542], [-7.677, 0.101, -9.552], [-9.639, 1.348, -9.476], [-13.455, 2.682, -7.709], [-3.855, 4.098, -7.707], [-11.57, 4.097, -7.708], [-15.378, 4.023, -7.727], [-5.756, 2.732, -7.705], [-7.673, 4.088, -7.689], [-1.937, 2.698, -7.695], [-9.637, 2.763, -7.629], [-13.477, 1.343, -5.772], [-9.617, 1.357, -5.748], [-5.773, 1.359, -5.781], [-1.931, 1.355, -5.764], [-11.552, 0.001, -5.772], [-7.689, -0.003, -5.767], [-3.854, -0.006, -5.769], [-0.01, -0.026, -5.804], [-11.539, 4.08, -3.846], [-7.693, 4.08, -3.846], [-3.846, 4.08, -3.846], [0.0, 4.08, -3.846], [-9.616, 2.72, -3.846], [-5.77, 2.72, -3.846], [-1.923, 2.72, -3.846], [-13.462, 2.72, -3.846], [-9.616, 1.36, -1.923], [-5.77, 1.36, -1.923], [-1.923, 1.36, -1.923], [-13.462, 1.36, -1.923], [-7.693, 0.0, -1.923], [-3.846, 0.0, -1.923], [0.0, 0.0, -1.923], [-11.539, 0.0, -1.923], [-7.693, 4.08, 0.0], [-3.846, 4.08, 0.0], [0.0, 4.08, 0.0], [-11.539, 4.08, 0.0], [-5.77, 2.72, 0.0], [-1.923, 2.72, 0.0], [-13.462, 2.72, 0.0], [-9.616, 2.72, 0.0], [-5.77, 1.36, 1.923], [-1.923, 1.36, 1.923], [-13.462, 1.36, 1.923], [-9.616, 1.36, 1.923], [-3.846, 0.0, 1.923], [0.0, 0.0, 1.923], [-11.539, 0.0, 1.923], [-7.693, 0.0, 1.923], [-3.846, 4.08, 3.846], [0.0, 4.08, 3.846], [-11.539, 4.08, 3.846], [-7.693, 4.08, 3.846], [-1.923, 2.72, 3.846], [-13.462, 2.72, 3.846], [-9.616, 2.72, 3.846], [-5.77, 2.72, 3.846], [-1.921, 1.4, 5.815], [-13.5, 1.317, 5.713], [-9.602, 1.351, 5.744], [-5.74, 1.37, 5.8], [-0.048, -0.015, 5.788], [-11.545, 0.024, 5.722], [-7.675, 0.003, 5.782], [-3.804, -0.006, 5.818], [-13.517, 2.734, 7.543], [-11.587, 4.044, 7.562], [-9.633, 2.757, 7.609], [-5.708, 2.799, 7.705], [-7.699, 4.1, 7.726], [-0.006, 4.079, 7.739], [-3.756, 4.078, 7.788], [-1.869, 2.61, 7.868], [-11.724, 0.009, 9.396], [-13.534, 1.474, 9.469], [-7.725, 0.25, 9.489], [-9.799, 1.466, 9.538], [-5.727, 1.348, 9.536], [-15.184, 5.276, 9.788], [-1.81, 1.105, 9.817], [-3.846, 5.345, 9.81], [-10.266, 2.577, 10.829], [-13.336, 2.528, 10.898], [-7.261, 4.504, 11.402], [-14.697, 3.531, 11.472], [-5.946, 2.635, 11.449], [-3.804, 3.652, 11.514], [-1.593, 2.654, 11.558], [-11.785, 2.088, 11.598], [-9.478, 3.896, 11.625], [-11.304, 5.31, 11.647], [-6.796, 5.035, 13.088], [-6.6, 2.315, 13.134], [-14.437, 3.714, 13.229], [-1.574, 2.32, 13.301], [-11.841, 2.355, 13.318], [-11.864, 5.044, 13.318], [-4.052, 3.744, 13.273], [-4.106, 0.996, 13.291], [-14.412, 0.974, 13.359], [-1.571, 5.046, 13.354], [-9.356, 3.661, 13.36], [-9.347, 0.949, 13.361], [-7.615, 0.967, 14.366], [-5.0, 5.087, 14.456], [-15.296, 5.071, 14.532], [-7.58, 3.673, 14.421], [-2.474, 0.959, 14.522], [-12.744, 3.699, 14.539], [-12.768, 0.974, 14.553], [-15.267, 2.32, 14.553], [-4.973, 2.334, 14.498], [-2.434, 3.714, 14.575], [-10.152, 2.301, 14.609], [-10.156, 5.051, 14.636], [-6.731, 5.055, 15.776], [-6.709, 2.327, 15.806], [-14.433, 3.702, 15.982], [-11.862, 2.322, 15.944], [-11.882, 5.061, 15.926], [-4.181, 3.715, 15.942], [-1.587, 2.322, 15.968], [-4.175, 0.974, 15.926], [-14.419, 0.97, 16.0], [-9.27, 3.675, 16.003], [-1.591, 5.065, 16.002], [-9.242, 0.963, 16.013], [-12.668, 0.976, 17.462], [-12.664, 3.692, 17.367], [-15.222, 2.336, 17.459], [-2.427, 0.978, 17.423], [-15.239, 5.053, 17.465], [-2.435, 3.693, 17.39], [-5.023, 2.349, 17.394], [-7.493, 0.966, 17.249], [-5.037, 5.039, 17.39], [-7.536, 3.697, 17.261], [-10.058, 2.331, 17.551], [-10.002, 5.055, 17.564], [-11.816, 5.008, 18.787], [-11.828, 2.375, 18.796], [-14.357, 0.976, 18.828], [-1.564, 5.039, 18.762], [-14.355, 3.696, 18.85], [-1.552, 2.35, 18.747], [-4.177, 0.971, 18.766], [-6.738, 5.055, 18.734], [-4.117, 3.697, 18.821], [-6.743, 2.331, 18.726], [-9.471, 0.97, 19.171], [-9.279, 3.687, 19.019], [-12.682, 0.975, 20.484], [-12.634, 3.701, 20.28], [-15.382, 2.346, 20.4], [-2.145, 0.987, 20.372], [-15.363, 5.05, 20.402], [-2.246, 3.691, 20.33], [-5.118, 2.337, 20.227], [-7.632, 0.962, 20.247], [-5.11, 5.052, 20.234], [-7.546, 3.705, 20.201], [-10.323, 2.336, 20.507], [-10.327, 5.034, 20.484]]}}, {"contact_face": "(10-11)", "contact_strains_percent": [1.1, -4.6], "area_angstrom2": 41.8, "formula": "N32Si55W22", "electron_barrier_eV": 0.34, "hole_barrier_eV": 0.78, "interface_energy_J_per_m2": -1.27, "rough_electron_barriers_at_the_semiconductors_upper_and_lower_faces_from_the_field_in_its_middle_eV": [0.29, 0.39], "k_mesh": [6, 4, 1], "largest_force_eV_per_angstrom": 0.094, "relaxation_settled": true, "thickest_mixed_layer_angstrom": 1.5, "contact_atoms": 54, "contact_atoms_over_3.6_angstrom_from_the_semiconductors": 32, "structure_from_the_learned_potential": {"lattice_angstrom": [[0.0, 5.44, 0.0], [-7.693, 0.0, 0.0], [2.57, -1.769, 38.779]], "species": ["N", "N", "N", "N", "W", "W", "W", "W", "N", "N", "N", "N", "Si", "Si", "Si", "Si", "N", "N", "Si", "Si", "Si", "Si", "Si", "Si", "Si", "Si", "Si", "Si", "Si", "Si", "Si", "Si", "Si", "Si", "Si", "Si", "Si", "Si", "Si", "Si", "Si", "Si", "Si", "Si", "Si", "Si", "Si", "Si", "Si", "Si", "Si", "Si", "Si", "Si", "Si", "Si", "Si", "Si", "Si", "Si", "Si", "Si", "Si", "Si", "Si", "Si", "N", "N", "Si", "Si", "Si", "N", "N", "N", "N", "W", "W", "N", "N", "N", "N", "W", "W", "W", "W", "N", "N", "N", "N", "W", "W", "W", "W", "N", "N", "N", "N", "W", "W", "W", "W", "N", "N", "N", "N", "W", "W", "W", "W"], "cartesian_positions_angstrom": [[-1.434, 2.958, -16.827], [-5.269, 1.609, -16.754], [-1.411, 0.242, -16.782], [-5.245, 4.313, -16.735], [-7.44, 1.617, -16.375], [-3.547, 0.231, -16.34], [-7.434, 4.307, -16.337], [-3.532, 2.967, -16.314], [-7.062, 0.236, -14.972], [-3.281, 1.603, -14.918], [-3.143, 4.313, -14.895], [-7.429, 2.971, -14.87], [-6.758, 0.657, -13.362], [-0.297, 2.55, -13.28], [-2.48, 4.624, -13.279], [-3.553, 1.238, -13.274], [-5.234, 1.341, -12.832], [-7.085, 3.289, -12.002], [-0.198, 4.804, -11.855], [-2.209, 2.333, -11.747], [-5.58, 2.576, -11.607], [-3.762, 3.994, -11.408], [0.003, 0.071, -9.613], [-1.908, 1.357, -9.607], [-5.72, 1.364, -9.589], [-3.81, 5.421, -9.558], [-7.682, 4.068, -7.736], [-1.926, 2.738, -7.708], [-5.756, 2.719, -7.676], [-3.841, 4.079, -7.644], [-5.774, 1.357, -5.761], [-1.91, 1.365, -5.782], [-3.841, 0.017, -5.751], [0.001, -0.012, -5.792], [-3.846, 4.08, -3.846], [0.0, 4.08, -3.846], [-1.923, 2.72, -3.846], [-5.77, 2.72, -3.846], [-1.923, 1.36, -1.923], [-5.77, 1.36, -1.923], [0.0, 0.0, -1.923], [-3.846, 0.0, -1.923], [0.0, 4.08, 0.0], [-3.846, 4.08, 0.0], [-5.77, 2.72, 0.0], [-1.923, 2.72, 0.0], [-5.77, 1.36, 1.923], [-1.923, 1.36, 1.923], [-3.846, 0.0, 1.923], [0.0, 0.0, 1.923], [-3.846, 4.08, 3.846], [0.0, 4.08, 3.846], [-1.923, 2.72, 3.846], [-5.77, 2.72, 3.846], [-1.949, 1.361, 5.774], [-5.749, 1.329, 5.725], [-0.006, 0.026, 5.772], [-3.847, -0.042, 5.805], [-5.796, 2.674, 7.62], [-1.91, 2.781, 7.658], [-7.653, 4.054, 7.65], [-3.9, 4.12, 7.818], [-6.098, 1.422, 9.576], [-2.096, 1.567, 9.635], [-4.085, 0.33, 9.647], [-7.366, 4.896, 9.834], [-1.219, 0.103, 10.303], [-3.821, 5.156, 11.254], [-6.874, 2.875, 11.264], [-2.147, 5.24, 11.687], [-1.48, 2.489, 11.746], [-5.792, 2.61, 12.655], [-2.073, 3.855, 12.666], [-2.102, 1.177, 12.724], [-5.8, 5.287, 12.807], [-4.306, 1.177, 12.98], [-4.278, 3.95, 12.98], [-3.753, 2.553, 14.51], [-3.654, 5.27, 14.53], [-7.577, 3.92, 14.694], [-7.576, 1.205, 14.695], [-6.037, 5.284, 14.773], [-6.026, 2.57, 14.776], [-1.999, 3.899, 14.791], [-2.004, 1.194, 14.804], [-5.402, 1.196, 16.365], [-5.402, 3.92, 16.362], [-1.562, 2.555, 16.393], [-1.552, 5.266, 16.397], [0.113, 3.915, 16.75], [0.112, 1.199, 16.747], [-3.728, 5.273, 16.631], [-3.731, 2.552, 16.638], [-7.0, 2.554, 18.311], [-7.004, 5.275, 18.311], [-3.193, 3.911, 18.273], [-3.191, 1.194, 18.273], [-1.558, 5.272, 18.579], [-1.554, 2.557, 18.578], [-5.331, 1.195, 18.564], [-5.334, 3.914, 18.564], [-1.004, 3.91, 20.166], [-1.014, 1.195, 20.157], [-4.825, 5.268, 20.153], [-4.831, 2.556, 20.161], [-3.184, 1.196, 20.506], [-3.173, 3.911, 20.505], [-7.037, 2.56, 20.457], [-7.053, 5.265, 20.46]]}, "structure_relaxed_in_r2scan": {"lattice_angstrom": [[0.0, 5.44, 0.0], [-7.693, 0.0, 0.0], [2.581, -1.74, 38.841]], "species": ["N", "N", "N", "N", "W", "W", "W", "W", "N", "N", "N", "N", "Si", "Si", "Si", "Si", "N", "N", "Si", "Si", "Si", "Si", "Si", "Si", "Si", "Si", "Si", "Si", "Si", "Si", "Si", "Si", "Si", "Si", "Si", "Si", "Si", "Si", "Si", "Si", "Si", "Si", "Si", "Si", "Si", "Si", "Si", "Si", "Si", "Si", "Si", "Si", "Si", "Si", "Si", "Si", "Si", "Si", "Si", "Si", "Si", "Si", "Si", "Si", "Si", "Si", "N", "N", "Si", "Si", "Si", "N", "N", "N", "N", "W", "W", "N", "N", "N", "N", "W", "W", "W", "W", "N", "N", "N", "N", "W", "W", "W", "W", "N", "N", "N", "N", "W", "W", "W", "W", "N", "N", "N", "N", "W", "W", "W", "W"], "cartesian_positions_angstrom": [[-1.42, 2.952, -16.849], [-5.239, 1.592, -16.748], [-1.329, 0.23, -16.801], [-5.21, 4.301, -16.724], [-7.399, 1.607, -16.392], [-3.53, 0.226, -16.335], [-7.416, 4.296, -16.335], [-3.505, 2.96, -16.312], [-7.006, 0.209, -14.993], [-3.247, 1.601, -14.921], [-3.068, 4.291, -14.899], [-7.478, 2.947, -14.864], [-6.749, 0.609, -13.36], [-0.325, 2.469, -13.275], [-2.481, 4.665, -13.256], [-3.572, 1.245, -13.273], [-5.251, 1.368, -12.855], [-7.141, 3.212, -11.967], [-0.17, 4.763, -11.859], [-2.262, 2.325, -11.739], [-5.6, 2.549, -11.585], [-3.807, 3.993, -11.417], [-0.015, 0.054, -9.61], [-1.92, 1.352, -9.614], [-5.741, 1.35, -9.579], [-3.826, 5.419, -9.566], [-7.695, 4.06, -7.733], [-1.94, 2.735, -7.713], [-5.764, 2.715, -7.677], [-3.854, 4.083, -7.65], [-5.781, 1.357, -5.761], [-1.917, 1.364, -5.786], [-3.847, 0.016, -5.752], [-0.004, -0.014, -5.794], [-3.846, 4.08, -3.846], [0.0, 4.08, -3.846], [-1.923, 2.72, -3.846], [-5.77, 2.72, -3.846], [-1.923, 1.36, -1.923], [-5.77, 1.36, -1.923], [0.0, 0.0, -1.923], [-3.846, 0.0, -1.923], [0.0, 4.08, 0.0], [-3.846, 4.08, 0.0], [-5.77, 2.72, 0.0], [-1.923, 2.72, 0.0], [-5.77, 1.36, 1.923], [-1.923, 1.36, 1.923], [-3.846, 0.0, 1.923], [0.0, 0.0, 1.923], [-3.846, 4.08, 3.846], [0.0, 4.08, 3.846], [-1.923, 2.72, 3.846], [-5.77, 2.72, 3.846], [-1.955, 1.359, 5.772], [-5.742, 1.33, 5.728], [-0.005, 0.032, 5.765], [-3.848, -0.052, 5.808], [-5.801, 2.672, 7.621], [-1.898, 2.767, 7.659], [-7.658, 4.06, 7.638], [-3.897, 4.114, 7.829], [-6.095, 1.409, 9.58], [-2.097, 1.583, 9.647], [-4.073, 0.336, 9.639], [-7.382, 4.899, 9.821], [-1.226, 0.116, 10.316], [-3.817, 5.173, 11.258], [-6.886, 2.872, 11.261], [-2.142, 5.254, 11.706], [-1.499, 2.501, 11.769], [-5.829, 2.624, 12.667], [-2.06, 3.87, 12.688], [-2.109, 1.187, 12.744], [-5.84, 5.304, 12.811], [-4.327, 1.198, 12.95], [-4.304, 3.958, 12.946], [-3.75, 2.562, 14.462], [-3.682, 5.279, 14.464], [-7.601, 3.938, 14.756], [-7.602, 1.207, 14.754], [-6.054, 5.299, 14.748], [-6.05, 2.579, 14.79], [-2.025, 3.915, 14.842], [-2.034, 1.202, 14.844], [-5.441, 1.203, 16.338], [-5.444, 3.939, 16.324], [-1.548, 2.567, 16.445], [-1.524, 5.277, 16.465], [0.141, 3.918, 16.828], [0.118, 1.22, 16.827], [-3.743, 5.303, 16.566], [-3.764, 2.554, 16.584], [-6.91, 2.565, 18.383], [-6.927, 5.291, 18.398], [-3.278, 3.929, 18.15], [-3.228, 1.207, 18.201], [-1.627, 5.239, 18.637], [-1.626, 2.614, 18.585], [-5.28, 1.209, 18.631], [-5.313, 3.925, 18.645], [-0.902, 3.926, 20.284], [-0.925, 1.209, 20.241], [-4.735, 5.282, 20.194], [-4.758, 2.571, 20.206], [-3.09, 1.211, 20.576], [-3.075, 3.921, 20.552], [-6.998, 2.575, 20.518], [-7.016, 5.286, 20.533]]}}], "notes_on_the_results": {"notes": ["the relaxation of cell 1 stopped before it had settled, so those values aren't a fully relaxed interface's", "a negative interface energy may mean that the two crystals gain by reacting, or may come from where a free chemical potential was put in its range. The barrier is that of the arrangements found, and another search could give a different one", "the search could add or remove atoms at the chemical potentials given, as if from a reservoir, and the interface energy includes what that gained; had the two crystals been their only source, with pure elements left over, the same cells would give −1.16 J/m², or less if those elements reacted in turn"]}, "run_times": ["structure search with the learned potential PET-MAD, 8 runs (109 to 232 atoms): 555 to 1,367 s each on 16 vCPUs (AMD EPYC, Intel Xeon).", "r²SCAN relaxation in our DFT code, 2 runs (109 to 224 atoms): 136 to 2,218 s each on 16 vCPUs (AMD EPYC).", "r²SCAN single point in our DFT code (224 atoms): 1,653 s on 16 vCPUs (Intel Xeon).", "r²SCAN single point in our DFT code (109 atoms): 81 s on 16 vCPUs (AMD EPYC)."]}